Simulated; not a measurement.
{"formula": "ZrSe2", "space_group": "R-3m", "property": "lattice thermal conductivity", "of": {"temperature_K": 300}, "method": {"name": "the phonons' Boltzmann equation with three-phonon, four-phonon and isotope scattering, and wave-like tunnelling between branches, on forces from r²SCAN+rVV10", "program": "The DFT code, phono3py 4.13 and FourPhonon 1.3, with our own scripts for the force constants", "known_error": "In our test of r²SCAN+rVV10 near 300 K on 14 crystals of layers or chains, and none of molecules, it was typically a factor of 1.4 from the measured value, and mostly too high."}, "notes": ["The conductivity is a mean over directions, for the perfect lattice as it is at 0 K, whether or not that survives to this temperature.", "The force constants were fitted to the forces in 96 randomly displaced supercells, with Born charges found by perturbation theory with r²SCAN.", "Across weak bonds the value is the least sure: in three layered crystals, other random supercells moved it by 11 to 24%, and the ratio of the best direction to the worst by up to 37%.", "The strongest bonds set the cubic forces' share, which says little of a loosely held atom.", "The carriers' medians are weighted by the heat that each mode carries, and that of the free path needn't be the product of the other two. These medians follow whichever modes still carry the heat, so more scattering can raise them.", "The carriers' speed along a direction is only its part that way, and the figures that name no direction are of the mean.", "Branches are counted from the lowest at each wavevector.", "The phonons' mesh has 6,615 wavevectors, and a listed mode's share of the heat is that of all its equivalent wavevectors together. The modes nearest Γ also stand for the longer waves that the mesh misses, so their shares, and those of the lowest frequencies, depend on the mesh.", "Tunnelling between branches is in the conductivity, and is left out of the shares of the heat and of the medians.", "The grains' walls are taken to scatter every phonon. The values by axis within one grain have the bulk crystal's tunnelling.", "Wavevectors q are in the reciprocal axes of the conventional cell."], "caution": "Some of these results are doubtful; see the notes after them.", "structure": {"cell": {"a": 3.792, "c": 19.047}, "sites": [["Zr", "3a", 0, 0, 0], ["Se", "6c", 0, 0, 0.2511]], "relaxed_in": "r²SCAN+rVV10", "starting_structure": "a calculated one from the Alexandria database"}, "values": {"conductivity_W_per_m_K": 8.1, "conductivity_by_axis_W_per_m_K": {"a": 11, "b": 11, "c": 2.3}, "isotopically_pure_conductivity_W_per_m_K": 8.2, "conductivity_in_100_nm_grains_W_per_m_K": 4.5, "conductivity_by_axis_within_one_100_nm_grain_W_per_m_K": {"a": 6.2, "b": 6.2, "c": 1.1}, "frequency_below_which_heat_is_carried_in_100_nm_grains_cm-1": {"50%": 59, "90%": 155}, "percent_of_heat_by_the_lowest_three_branches_in_100_nm_grains": 86, "lattice_thermal_diffusivity_mm2_per_s": 5.4, "isochoric_heat_capacity_MJ_per_m3_K": 1.5, "heat_carriers": {"median_free_path_nm": 69, "median_speed_km_per_s": 2.8, "median_lifetime_ps": 20, "percent_of_heat_capacity_that_carries_half_the_heat": 1.3}, "heat_carriers_along_the_best_direction": {"median_speed_km_per_s": 2.4, "median_lifetime_ps": 17, "percent_of_heat_capacity_that_carries_half_the_heat": 0.8}, "heat_carriers_along_the_worst_direction": {"median_speed_km_per_s": 2.0, "median_lifetime_ps": 63, "percent_of_heat_capacity_that_carries_half_the_heat": 0.12}, "frequency_below_which_heat_is_carried_cm-1": {"50%": 40, "90%": 120}, "percent_of_heat_by_frequency_cm-1": {"0 to 20": 16, "20 to 40": 34, "40 to 60": 18, "60 to 80": 9, "80 to 100": 7, "100 to 120": 6, "120 to 140": 3, "140 to 160": 1, "160 to 180": 2, "over 180": 4}, "percent_of_heat_by_branch": {"1": 17, "2": 32, "3": 44, "4": 1, "5": 0, "6": 1, "7 to 9": 6}, "modes_that_carry_the_most_heat": [{"branch": 3, "at": "q = (1/21, 0, 0)", "equivalent_wavevectors": 6, "frequency_cm-1": 23, "speed_km_per_s": 4.7, "lifetime_ps": 160, "percent_of_heat": 4.4}, {"branch": 3, "at": "q = (0, 1/21, 1/5)", "equivalent_wavevectors": 6, "frequency_cm-1": 24, "speed_km_per_s": 4.6, "lifetime_ps": 150, "percent_of_heat": 3.1}, {"branch": 2, "at": "q = (1/21, 0, 0)", "equivalent_wavevectors": 6, "frequency_cm-1": 14, "speed_km_per_s": 2.9, "lifetime_ps": 290, "percent_of_heat": 3.0}, {"branch": 3, "at": "q = (1/21, 0, 1/5)", "equivalent_wavevectors": 6, "frequency_cm-1": 23, "speed_km_per_s": 4.6, "lifetime_ps": 130, "percent_of_heat": 2.8}, {"branch": 2, "at": "q = (1/21, 0, 1/5)", "equivalent_wavevectors": 6, "frequency_cm-1": 15, "speed_km_per_s": 2.8, "lifetime_ps": 270, "percent_of_heat": 2.1}, {"branch": 2, "at": "q = (0, 1/21, 1/5)", "equivalent_wavevectors": 6, "frequency_cm-1": 14, "speed_km_per_s": 2.8, "lifetime_ps": 220, "percent_of_heat": 1.8}, {"branch": 3, "at": "q = (0, 1/21, 2/5)", "equivalent_wavevectors": 6, "frequency_cm-1": 25, "speed_km_per_s": 4.2, "lifetime_ps": 100, "percent_of_heat": 1.4}, {"branch": 3, "at": "q = (1/21, 0, 2/5)", "equivalent_wavevectors": 6, "frequency_cm-1": 24, "speed_km_per_s": 4.1, "lifetime_ps": 92, "percent_of_heat": 1.2}], "heat_capacity_weighted_anharmonic_linewidth_percent_of_frequency": 2.3, "cubic_forces_at_classical_thermal_displacements_percent_of_harmonic": 18, "four_phonon_percent_of_heat_carrying_phonons_scattering": 9, "tunnelling_percent_of_conductivity": 1}, "ground_state": {"method": "r²SCAN+rVV10", "program": "dft", "energy_above_hull_meV_per_atom": 10, "magnetic_order": "none"}, "notes_on_the_results": {"notes": ["The conductivity would be 12% higher without four-phonon scattering, and 7% lower in the relaxation-time approximation.", "Our own correction for the longest sound waves, which phono3py's mesh samples poorly, gives 8% of the conductivity.", "By the fitted force constants, the lowest optical mode at Γ is 113 cm⁻¹, moving the atoms mostly perpendicular to c, with 63% of its kinetic energy on Zr and 37% on Se; and the lowest mode of the waves that double the cell, at q = (0, 0, 3/2), is 15 cm⁻¹, moving the atoms mostly perpendicular to c, with 62% of its kinetic energy on Se and 38% on Zr. Under 40 cm⁻¹ the fit can be off by tens of cm⁻¹, and can hide a weak instability.", "A separate calculation of its harmonic spectrum, by frozen waves, found no imaginary mode at its own wavevectors.", "The remaining notes are on the crystal's structure and ground state.", "The crystal lies 10 meV per atom above another structure of this formula, one from the Materials Project in space group P-3m1.", "At its size, the gap in r²SCAN+rVV10 is typically 20 to 40% too narrow, by our tests, and can be under half the real one."]}, "run_times": {"this_property": ["Drawing of randomly displaced supercells: 1 s on 4 vCPUs (Intel Xeon).", "r²SCAN+rVV10 single point, 52 runs: from 9 s (27 atoms, 10 k-points) to 25 s (30 atoms, 3×3×3 k-mesh) on 16 vCPUs (AMD EPYC), summing to 11 min.", "r²SCAN+rVV10 single point, 48 runs: from 15 s (18 atoms, 15 k-points) to 30 s (24 atoms, 12 k-points) on 4 vCPUs (AMD EPYC), summing to 17 min.", "r²SCAN DFPT permittivity and Born charges with their ground state (3 atoms, 256 k-points, 864-point k-mesh for the density and further k-points of its own for the field's response): 36 s on 4 vCPUs (AMD EPYC).", "phono3py and FourPhonon, phonon Boltzmann transport with three-phonon scattering and randomly sampled four-phonon processes, after a fit of force constants to given forces (3 atoms, 6,615 three-phonon q-points): 5.5 min on 16 vCPUs (Intel Xeon).", "Together these used 5.7 vCPU-hours."]}}